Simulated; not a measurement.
{"formula": "Sc8Ag2Sn", "space_group": "C2/m", "property": "plasma frequency and Fermi velocity", "method": {"name": "r²SCAN", "program": "The DFT code and BoltzTraP2 26.3.1", "known_error": "In our tests on 28 metals, its plasma frequencies missed the measured ones by 13% in the median and were mostly too high, most of all in the magnets Fe and FeSn, at 1.7 and 2.6 times the measured."}, "notes": ["BoltzTraP2 interpolated the bands from 1682 irreducible k-points. The sums over the Fermi surface are at 300 K, without spin–orbit coupling, averaged over magnetic domains. The plasma frequency is Drude's, unscreened. All electrons are taken to have one mean free path λ, which isn't calculated. Correlations that make electrons heavier are left out.", "These are the figures of the magnetic order that is given, and can change much with that order."], "caution": "The crystal's structure or ground state is in some doubt; see the notes after the results.", "structure": {"cell": {"a": 15.566, "b": 4.714, "c": 7.563, "beta": 116.47}, "sites": [["Sc", "4i", 0.0996, 0, 0.464], ["Sc", "4i", 0.185, 0, 0.9581], ["Sc", "4i", 0.3397, 0, 0.7724], ["Sc", "4i", 0.4479, 0, 0.2636], ["Ag", "4i", 0.2977, 0, 0.3649], ["Sn", "2a", 0, 0, 0]], "relaxed_in": "r²SCAN", "starting_structure": "a calculated one from the Alexandria database"}, "values": {"plasma_frequency_eV": 1.43, "rms_fermi_velocity_1e5_m_per_s": 1.74, "resistivity_times_mean_free_path_1e-16_ohm_m2": 44.7, "lowest_plasma_frequency_eV": 1.06, "highest_plasma_frequency_eV": 1.8, "resistivity_times_mean_free_path_along_best_axis_1e-16_ohm_m2": 31.4, "resistivity_times_mean_free_path_along_worst_axis_1e-16_ohm_m2": 69.5}, "ground_state": {"method": "r²SCAN", "program": "dft", "energy_above_hull_meV_per_atom": 53, "magnetic_order": "antiferromagnetic"}, "notes_on_the_results": {"notes": ["The plasma frequency is 1.80 eV along b, 1.33 at 12° from c and 1.06 at 12° from the normal to the bc plane, with a root mean square of 1.43. On their own k-mesh, these sums have 0.59 states per eV and atom at the Fermi level.", "The resistivity times λ is 31.4 × 10⁻¹⁶ Ω m² along b, 47.9 at 10° from c and 69.5 at 10° from the normal to the bc plane, with a harmonic mean of 44.7.", "The remaining notes are on the crystal's structure and ground state.", "DFT often gives a metal weak moments that the real one lacks, so this one's may not be real."]}, "run_times": {"this_property": ["r²SCAN single point with band energies, 9 runs (22 atoms, 240 k-points, spin-polarised): from 2.9 min (bands at 92 k-points) to 5.3 min (bands at 561 k-points) on 16 vCPUs (AMD EPYC), summing to 41 min.", "BoltzTraP2, band interpolation and Boltzmann transport, 4 runs (22 atoms, 26 bands): from 6 s (92 irreducible k-points) to 31 s (1,682 irreducible k-points) on 4 vCPUs (AMD EPYC), summing to 53 s.", "Together these used 11 vCPU-hours."]}}